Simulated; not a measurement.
{"formula": "La2ScMg3", "space_group": "P4/mmm", "property": "magnetic ordering temperature, exchange couplings and magnons", "method": {"name": "r²SCAN linear response, with a classical Monte Carlo", "program": "The DFT code and UppASD 6.0.2"}, "notes": ["The spins are turned slightly, with all the electrons free to relax, and the energy is mapped on E = −Σ J e·e over pairs of unit vectors, so a positive J favours parallel spins.", "The Curie–Weiss temperature is much rougher than an ordering temperature, and can have the wrong sign where couplings compete.", "A coupling's neighbours are the number of such pairs that an atom of its first site has, on average."], "caution": "Some of these results are doubtful; see the notes after them.", "values": {"neel_temperature_K": 29, "mean_field_temperature_K": 44, "curie_weiss_temperature_K": -3.6, "model_keeps_the_order": true, "magnon_bandwidth_meV": 237, "fastest_magnon_speed_km_per_s": 23, "mean_spins_with_what_they_induce_μB": {"La": 0.24, "Sc": 0.23}, "chief_couplings": [{"pair": "La–La", "distance_Å": 3.67, "neighbours": 4, "spins": "parallel", "J_meV": 2.44}, {"pair": "La–La", "distance_Å": 4.67, "neighbours": 1, "spins": "opposed", "J_meV": 0.64}, {"pair": "La–La", "distance_Å": 5.19, "neighbours": 4, "spins": "parallel", "J_meV": -0.81}, {"pair": "La–La", "distance_Å": 5.94, "neighbours": 4, "spins": "opposed", "J_meV": -0.38}, {"pair": "Sc–Sc", "distance_Å": 3.67, "neighbours": 4, "spins": "parallel", "J_meV": 0.04}, {"pair": "La–Sc", "distance_Å": 4.03, "neighbours": 1, "spins": "opposed", "J_meV": 1.01}, {"pair": "La–Sc", "distance_Å": 5.45, "neighbours": 4, "spins": "opposed", "J_meV": -1.09}, {"pair": "La–Sc", "distance_Å": 6.57, "neighbours": 4, "spins": "opposed", "J_meV": -0.46}]}, "structure": {"cell": {"a": 3.671, "c": 12.726}, "sites": [["La", "2g", 0, 0, 0.3166], ["Sc", "1a", 0, 0, 0], ["Mg", "1d", 0.5, 0.5, 0.5], ["Mg", "2h", 0.5, 0.5, 0.1357]], "relaxed_in": "r²SCAN", "starting_structure": "a calculated one from the Alexandria database"}, "ground_state": {"method": "r²SCAN", "program": "dft", "energy_above_hull_meV_per_atom": 45, "magnetic_order": "antiferromagnetic", "kind_of_order_is_decided_in_this_method": false}, "notes_on_the_results": {"notes": ["No d or f shell in it has a moment of over 0.25 μB, so the model takes the atoms with the largest moments for its spins. Such moments needn't act as rigid spins, so its temperatures may be far off.", "In this calculation it is a metal.", "All of one atom's couplings add up to: La +12.6, Sc +7.48 meV. In such a sum each counts as positive where it favours this order. The model fades them out between 12 and 24 Å, and each sum is of the faded ones, though the chief couplings are given whole. In the model, parallel spins lie 5.9 meV per spin above this order, with the structure held.", "In the model this order is stable against every small turn, so no spiral, canting or other order lies lower.", "Moments this small change their size as they turn, which the model leaves out, so the temperatures may be wrong by a factor of two or more. Couplings that oppose this order cancel 50% of those that favour it. The Monte Carlo's figure is sensitive to errors in that share.", "The magnons are from linear spin-wave theory without anisotropy. The long waves' speed in the slowest direction couldn't be settled. The higher magnons would be broadened by the electrons' spin flips. The model holds these small moments at a fixed size, so its magnons may be far off.", "The response is on a k-mesh of 324 points, with a smearing of 0.1 eV.", "A metal's distant couplings converge slowly. In our test on 142 metals of up to 16 atoms, by the force theorem, a k-mesh 1.5 times as fine, with the couplings faded out by 36 Å, changed the mean-field temperature by a median 1%. It changed those stiffnesses and magnon speeds that we would give as values by a median 3%, and one in ten by over 14%, and it reversed the order's stability against small turns in 9 of the metals.", "The remaining notes are on the crystal's structure and ground state.", "The magnetic order is undecided, since the lowest states are too close to rank with confidence. DFT often gives a metal weak moments that the real one lacks, so this one's may not be real."]}, "run_times": {"this_property": ["r²SCAN single point (12 atoms, 64 k-points, spin-polarised, light settings): 13 s on 4 vCPUs (AMD EPYC).", "r²SCAN single point with exchange couplings (12 atoms, 324 k-points, spin-polarised): 13 min on 60 vCPUs (Intel Xeon).", "UppASD, classical Heisenberg Monte Carlo temperature scan with the model's ground state and spin waves (6 spins and 3,126 couplings per cell, supercells of some thousands of spins): 11 min on 2 vCPUs (AMD EPYC).", "Together these used 13 vCPU-hours."]}}